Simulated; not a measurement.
{"formula": "Nb2VFe3", "space_group": "R-3m", "property": "magnetic ground state among collinear orders", "method": {"name": "r²SCAN", "program": "dft", "known_error": "On metals of V to Ni other than oxides and halides in our tests, it told rightly whether a magnet has a net moment or is an antiferromagnet in 82 of 96, made strong magnets' net moments 14% too large on average, and gave moments to 13 of 22 that have no magnetic order. Its competing phases and elements may have used one too. Put on one zero, their energies agreed within 0.13 meV per atom in nine of ten, but about one magnetic run in fifty ended in another state."}, "notes": ["The moments are spins alone, and a site's is that within a sphere whose radius is about 0.4 of its atom's shortest bond.", "r²SCAN can give a metal moments that are too large, or that the real one lacks, and can choose the wrong order."], "caution": "Some of these results are doubtful; see the notes after them.", "values": {"magnetic_order": "antiferromagnetic", "kind_of_order_is_decided_in_this_method": true, "net_moment_μB_per_formula_unit": 0.0, "site_moments_μB": {"Nb": [0.06, -0.06], "Fe": [2.37, -2.37]}, "list_of_orders": [{"order": "the ground state's order (spins opposed in none of the Fe–Fe pairs at 2.47 Å, all at 4.24 Å and none at 4.27 Å)", "energy_meV_per_magnetic_atom": -32}, {"order": "Fe opposed to V (spins opposed in all of the Fe–V pairs at 2.45 Å, none of the Fe–Fe pairs at 2.47 Å, none at 4.24 Å and none at 4.27 Å) (1.1 μB on V)", "energy_meV_per_magnetic_atom": 0}, {"order": "spins opposed in 2/3 of the Fe–V pairs at 2.45 Å, 1/3 of the Fe–Fe pairs at 2.47 Å, 2/3 at 4.24 Å and 2/3 at 4.27 Å (0.2 μB on V)", "energy_meV_per_magnetic_atom": 137}]}, "structure": {"cell": {"a": 4.885, "c": 12.077}, "sites": [["Nb", "6c", 0, 0, 0.3731], ["V", "3a", 0, 0, 0], ["Fe", "9d", 0.5, 0, 0.5]], "relaxed_in": "r²SCAN", "starting_structure": "a calculated one from the Alexandria database"}, "ground_state": {"method": "r²SCAN", "program": "dft", "energy_above_hull_meV_per_atom": 0}, "notes_on_the_results": {"notes": ["By their coarse meshes of k-points, the list's energies can be several meV off.", "Spins are parallel out to 4.23 Å, and opposed in all of the Fe–Fe pairs at 4.27 Å and in none at 4.89 Å. The spins form alternating (001) layers, 4.0 Å apart.", "This is the lowest state found from ten collinear starts. The list's distances and energies, per Fe, are from rougher runs with fewer k-points, on the structure relaxed from parallel spins. With the two compared states relaxed and with the full k-points, this state lies 38 meV per Fe below the state that parallel spins led to. Some spins of a parallel start turned over by themselves, so there is no relaxed parallel state to compare with. The list leaves out further states, from +218 up."]}}